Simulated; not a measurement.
{"formula": "Cu2CdSnSe4", "space_group": "I-42m", "property": "effective masses", "method": {"name": "HSE06 with spin–orbit coupling and without phonons, as the bare bands' conductivity masses, averaged over each edge's carriers at 300 K", "program": "dft"}, "notes": ["The remaining notes are on the crystal's structure and ground state.", "r²SCAN puts Cu's and Ag's filled d levels too high, so such a compound's gap is typically 0.6 to 1.1 eV too narrow, and can close."], "caution": "Some of these results are doubtful; see the notes after them.", "structure": {"cell": {"a": 5.853, "c": 11.466}, "sites": [["Cu", "4d", 0, 0.5, 0.25], ["Cd", "2a", 0, 0, 0], ["Sn", "2b", 0, 0, 0.5], ["Se", "8i", 0.2441, 0.2441, 0.3595]], "relaxed_in": "r²SCAN", "starting_structure": "a measured one from the Crystallography Open Database"}, "values": {"electron_mass_mₑ": 0.09, "electron_mass_in_the_lightest_direction_mₑ": 0.082, "electron_mass_in_the_heaviest_direction_mₑ": 0.094, "electron_density_of_states_mass_mₑ": 0.08, "effective_density_of_conduction_states_at_300_K_per_cm3": 5.7e+17, "hole_mass_mₑ": 0.71, "hole_mass_in_the_lightest_direction_mₑ": 0.69, "hole_mass_in_the_heaviest_direction_mₑ": 0.72, "hole_density_of_states_mass_mₑ": 0.84, "effective_density_of_valence_states_at_300_K_per_cm3": 1.9e+19}, "ground_state": {"method": "r²SCAN", "program": "dft", "energy_above_hull_meV_per_atom": 7, "magnetic_order": "none"}, "notes_on_the_results": {"notes": ["Electrons at 300 K, from the DFT code's levels in HSE06, with spin–orbit coupling. The sums are on a k-mesh of 70,400 points, which is filled where there are carriers. HSE06's levels were found at 34 distinct points, and give a gap of 0.55 eV. The electrons lie in one valley at Γ.", "Over all their valleys, the conductivity mass is 0.094 mₑ in the ab plane and 0.082 along c, with a harmonic mean of 0.090. The density-of-states mass is 0.080 mₑ, and so the complexity factor is 0.8, which is that mass over the conductivity mass's harmonic mean in all three directions, both unrounded, to the power 3/2. Among the calculated states within 0.1 eV of the edge, the next band lies at least 2.08 eV higher at the same wavevector.", "The least direct gap is only 0.55 eV. Light masses often go nearly as that gap, and then share HSE06's error in it. Their mean at 300 K can be well above the mass at the edge itself.", "Holes at 300 K, from the DFT code's levels in HSE06, with spin–orbit coupling. The sums are on a k-mesh of 13,824 points, which is filled where there are carriers. HSE06's levels were found at 134 distinct points, and give a gap of 0.55 eV. The holes lie in one valley at Γ.", "Over all their valleys, the conductivity mass is 0.72 mₑ in the ab plane and 0.69 along c, with a harmonic mean of 0.71. The density-of-states mass is 0.84 mₑ, and so the complexity factor is 1.3, which is that mass over the conductivity mass's harmonic mean in all three directions, both unrounded, to the power 3/2. Among the calculated states within 0.1 eV of the edge, the next band lies at least 0.02 eV lower at the same wavevector."], "on_the_method": {"known_error": "We have no test on so narrow a gap, and in our tests on 15 crystals without moments and with gaps over 1 eV, HSE06's electron masses were typically 10% from the measured ones, while holes' are less sure."}}, "run_times": {"this_property": ["HSE06 single point with band energies, 2 runs (8 atoms, 75 k-points): 41 s (bands at 3 k-points) and 52 s (bands at 2 k-points) on 16 vCPUs.", "HSE06 single point (8 atoms, 75 k-points): 43 s on 16 vCPUs (Intel Xeon).", "r²SCAN single point with band energies, 2 runs (8 atoms, 32 k-points, bands at 36 k-points): 14 to 15 s each on 4 vCPUs (AMD EPYC).", "HSE06+SOC single point with band energies, 29 runs (8 atoms, 32 k-points): from 1.9 min (bands at 1 k-point) to 15 min (bands at 10 k-points) on 16 vCPUs, summing to 3.0 h.", "Together these used 49 vCPU-hours."]}}